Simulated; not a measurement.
{"what": "The passage of one Cl atom through monolayer 1H-WS₂ with one S vacancy in the upper face.", "series": ["Non-metal atoms through monolayer 1H-WS₂ with one S vacancy in the upper face (the atom changes)", "Cl atoms through openings in monolayer 1H-WS₂ (the opening changes)", "Cl atoms through sheets with one chalcogen vacancy in the upper face (the sheet changes)"], "method": "Plane-wave PAW DFT in VASP 6.6.1, with Gaussian smearing of 0.01 eV, and a correction of the energy for the cell's dipole. Structures, and every value that names no other method, are from r²SCAN+rVV10 on Γ alone, at its own lattice constant. Structures, paths and vibrations are on quicker settings (450 eV, coarser grids and softer datasets), and the values under energies are single points at 500 eV. At each minimum and top the next lower total moment was tried too. So was the next higher, if the free guest and the empty sheet have that much, if moments were opposed, or if the gap for turning a spin was under 1.2 eV. Where a low-lying state had two or more unpaired electrons on separate atoms, one start with those opposed was tried as well. The values of HSE06+D3(BJ), rev-vdW-DF2, RPBE+D3(0) are single points at those structures, from r²SCAN+rVV10's lowest spin state and any of another total within 0.4 eV, and not their own minima or saddles. D3 is added by the library dftd3, with no three-body term. Each value under energies includes the change that r²SCAN+rVV10 gave on a shifted 2×2 k-mesh. The periodic cell is neutral, with one guest, and the sheet free-standing, with no substrate or field. Spin is collinear, with no spin–orbit coupling. Energies are static, with no zero-point or thermal terms, except where they say so.", "search": "The learned potential PET-MAD-S 1.6 proposed the structures: it dropped the atom on up to ten spots of each face (or of one, where they're alike) and put it at 16 random places in the sheet, all within 2.4 Å of the defect's middle, and relaxed 14 ways through, of which 3 had their minima relaxed in DFT. The minima and tops given here were then relaxed in r²SCAN+rVV10, with every atom free and the cell fixed, by our own optimiser. A hop's images were roughly relaxed across it, each with a spring to its proposed place, and its saddle was then converged with no spring. A saddle's order was tested only in the guest's own vibrations. The atom was also dropped into the widest channel in r²SCAN+rVV10 itself, and straight over the potential's best landing if that lay within the sheet and no other drop had reached it. The path is the lowest over all those hops, which may be joined through copies by symmetry. Hops that looked far lower than the highest weren't climbed. No path was tried on which the atom stays behind in place of one of the sheet's, or carries one away, so a lower route may exist.", "lab_check": "This kind missed its only measured barrier: r²SCAN+rVV10 gives 4.2 eV for H through flat graphene, four times the 1.0 eV that one lab infers for it (Sun et al., arXiv:1912.09220), perhaps of another process. H's binding to graphene is within 3% of a value inferred from its lifetime on graphite, and Si's bond in graphene's vacancy within 4% of its imaged length. Six of seven observed sites or moments are right. The exception is H on h-BN, which is seen on B in a thin film, and here rests unbonded. Nothing is checked for the chalcogenides, or for a barrier at a defect.", "known_errors": "The search can miss a lower path or minimum. Two random cases that were searched again, harder and from another seed, gave the same within 1 meV, which is too few to say how often. The cell's size is still untested for atoms. The other functionals are at the main one's lattice constant, so part of their spread is strain. In graphene and h-BN, RPBE gains about 0.8 eV for each Å by which the sheet's bonds lengthen in all, which can be most of a low barrier, and rev-vdW-DF2 a third of that. ", "definitions": "A minimum counts if the guest has pulled none of the sheet's atoms from its place and lies within 3.2 Å of the defect's axis, or else only where no other was found. A landing is the lowest such one that an atom dropped from that side relaxed into, which can lie within the sheet, or any lower one on the paths at over 2.1 Å from the middle on that side, if the way from there has the same top. A barrier is the path's top over that landing, so it leaves out the energy to get away again afterwards. The binding energy is the free atom's and the empty sheet's, less that of the deepest minimum that counts, which needn't lie on the path. A height is over the sheet's middle plane, as that lies about the atom.", "empty_sheet": {"cell": "W27S53", "lattice_constant_A": 3.175, "faces_are_alike": false, "widest_straight_channel_radius_to_the_nuclei_A": 1.76, "cell_moment_muB": 0, "gap_between_the_cells_levels_at_Γ_eV": {"r²SCAN+rVV10": 1.48, "HSE06+D3(BJ)": 1.93}, "about": "It was relaxed from the lowest form that an earlier search, in our DFT code, had found from starts near the plain cut. One whose atoms have hopped to other sites could be lower.", "largest_move_as_the_opening_relaxed_A": 0.13}, "free_atom_moment_muB": {"r²SCAN+rVV10": 1.0, "HSE06+D3(BJ)": 1.0, "rev-vdW-DF2": 1.0, "RPBE+D3(0)": 1.0}, "outcome": "In r²SCAN+rVV10 the top lies 5.0 eV over the free atom, so a landed atom leaves the sheet more easily than it passes, unless leaving has as high a barrier, which wasn't calculated.", "energies": {"barrier_from_above_eV": {"r²SCAN+rVV10": 7.91, "HSE06+D3(BJ)": 8.16, "rev-vdW-DF2": 7.42, "RPBE+D3(0)": 7.61}, "barrier_from_below_eV": {"r²SCAN+rVV10": 5.93, "HSE06+D3(BJ)": 5.88, "rev-vdW-DF2": 5.6, "RPBE+D3(0)": 6.04}, "binding_energy_eV": {"r²SCAN+rVV10": 2.87, "HSE06+D3(BJ)": 3.14, "rev-vdW-DF2": 2.86, "RPBE+D3(0)": 2.51}, "top_over_the_free_atom_eV": {"r²SCAN+rVV10": 5.04, "HSE06+D3(BJ)": 5.01, "rev-vdW-DF2": 4.56, "RPBE+D3(0)": 5.11}, "deepest_minimum_over_half_a_molecule_of_Cl₂_eV": {"r²SCAN+rVV10": -1.58, "HSE06+D3(BJ)": -1.83, "rev-vdW-DF2": -1.44, "RPBE+D3(0)": -1.21}, "top_over_half_a_molecule_of_Cl₂_eV": {"r²SCAN+rVV10": 6.33, "HSE06+D3(BJ)": 6.33, "rev-vdW-DF2": 5.98, "RPBE+D3(0)": 6.41}, "deepest_minimum_over_an_adatom_on_the_perfect_sheet_eV": {"r²SCAN+rVV10": -2.08, "HSE06+D3(BJ)": -2.38, "rev-vdW-DF2": -1.9, "RPBE+D3(0)": -1.66}, "top_over_an_adatom_on_the_perfect_sheet_eV": {"r²SCAN+rVV10": 5.84, "HSE06+D3(BJ)": 5.78, "rev-vdW-DF2": 5.52, "RPBE+D3(0)": 5.95}}, "agreement": {"barrier_from_above": "The 4 functionals span 0.74 eV (9% of r²SCAN+rVV10's value), and agree on the sign.", "binding_energy": "The 4 functionals span 0.63 eV (22% of r²SCAN+rVV10's value), and agree on the sign.", "top_over_the_free_atom": "The 4 functionals span 0.55 eV (11% of r²SCAN+rVV10's value), and agree on the sign."}, "the_guest's_vibrations_per_cm": {"about": "Harmonic, and negative where imaginary. The sheet is held still, so the top's lowest, which is taken as the one along the path, can be real. Those under about 100, or 200 for H, are within the noise.", "at_the_landing_from_above": [194, 261, 275], "at_the_top": [145, 182, 410]}, "what_zero_point_energy_would_add_to_the_barrier_eV": -0.01, "rates": {"about": "Passages a second of an atom at the upper landing, by harmonic transition-state theory with no tunnelling: the prefactor times exp(−barrier/kT). The prefactor has only the guest's own vibrations and zero-point energy, with the sheet held still and soft or imaginary modes taken as at least 50 cm⁻¹, so it's rough, by a factor of ten or more. It leaves out getting away on the far side, and the atom's leaving, pairing or etching the sheet by easier ways.", "at_25_C": {"log10_of_the_prefactor_per_s": 12.7, "log10_of_the_rate_per_s": {"r²SCAN+rVV10": -121.0, "HSE06+D3(BJ)": -125.2, "rev-vdW-DF2": -112.7, "RPBE+D3(0)": -115.9}, "spread_in_decades": 12.5}, "at_400_C": {"log10_of_the_prefactor_per_s": 12.7, "log10_of_the_rate_per_s": {"r²SCAN+rVV10": -46.5, "HSE06+D3(BJ)": -48.3, "rev-vdW-DF2": -42.8, "RPBE+D3(0)": -44.2}, "spread_in_decades": 5.5}}, "landing_from_above": {"height_A": 1.79, "nearest_neighbours_A": {"W": [2.49, 2.49]}, "moment_in_the_guest's_paw_sphere_muB": 0.07, "guest_bader_charge_e": -0.54, "largest_move_of_a_sheet_atom_A": 0.21, "cell_moment_muB": {"r²SCAN+rVV10": 1.0, "HSE06+D3(BJ)": 1.0, "rev-vdW-DF2": 1.0, "RPBE+D3(0)": 1.0}, "gap_between_the_cells_levels_at_Γ_eV": {"r²SCAN+rVV10": 0.58, "HSE06+D3(BJ)": 1.1}}, "landing_from_below": {"height_A": -4.04, "nearest_neighbours_A": {"S": [2.47]}, "moment_in_the_guest's_paw_sphere_muB": 0.39, "guest_bader_charge_e": -0.36, "largest_move_of_a_sheet_atom_A": 0.09, "cell_moment_muB": {"r²SCAN+rVV10": 1.0, "HSE06+D3(BJ)": 1.0, "rev-vdW-DF2": 1.0, "RPBE+D3(0)": 1.0}, "gap_between_the_cells_levels_at_Γ_eV": {"r²SCAN+rVV10": 0.85, "HSE06+D3(BJ)": 1.46}}, "top_of_the_path": {"height_A": -1.49, "nearest_neighbours_A": {"W": [2.33, 2.62, 2.63]}, "moment_in_the_guest's_paw_sphere_muB": 0.02, "guest_bader_charge_e": -0.51, "largest_move_of_a_sheet_atom_A": 1.71, "sheet_bonds_opened": ["S–W from 2.38 to 4.57 Å"], "cell_moment_muB": {"r²SCAN+rVV10": 1.0, "HSE06+D3(BJ)": 1.0, "rev-vdW-DF2": 1.0, "RPBE+D3(0)": 1.0}, "gap_between_the_cells_levels_at_Γ_eV": {"r²SCAN+rVV10": 0.31, "HSE06+D3(BJ)": 0.66}, "energy_of_deforming_the_sheet_alone_eV": 6.95}, "path": {"about": "From above to below, in r²SCAN+rVV10 on the quicker settings and the coarser mesh. Energies count from the landing from above, and the images' include the smearing's entropy. Images are only roughly relaxed, on springs, and can lie a few per cent over a saddle. Of two humps in a hop that mirror each other only one was climbed.", "steps": [{"minimum_eV": 0.0, "height_A": 1.79, "nearest_neighbours_A": {"W": [2.49, 2.49]}}, {"hop": "climbed", "top_eV": 7.8, "images_height_A": [1.79, 1.39, 1.1, 0.71, 0.19, -0.34, -0.85, -1.49, -1.84, -2.13, -2.48, -2.94, -3.33, -3.65, -3.9, -4.0, -4.04], "images_eV": [0.0, 0.95, 2.88, 5.04, 6.53, 7.4, 7.74, 7.8, 7.64, 6.49, 5.48, 4.98, 4.12, 2.68, 2.11, 2.02, 2.01], "images_cell_moment_muB": [1.0, 1.0, 1.0, 1.0, 1.0, 1.0, 1.0, 1.0, 1.0, 1.0, 1.0, 1.0, 1.0, 1.0, 1.0, 1.0, 1.0]}, {"minimum_eV": 2.01, "height_A": -4.04, "nearest_neighbours_A": {"S": [2.47]}}], "crosses_this_far_from_the_axis_A": 0.4, "higher_paths_tops_eV": [7.86, 9.13]}, "structures": {"about": "Cartesian positions in Å, from r²SCAN+rVV10, of the guest and then of 24 of the sheet's atoms about its way.", "cell": [[14.286, 8.248, 0.0], [-14.286, 8.248, 0.0], [0.0, 0.0, 17.0]], "empty": ["W 3.14 -1.81 -0.03", "W 1.52 0.88 -0.08", "S 3.08 0.00 1.52", "S 3.16 0.02 -1.60", "W -1.52 0.88 -0.08", "S 0.00 0.00 -1.69", "W -3.16 3.65 0.00", "S -1.54 2.66 1.52", "S -1.60 2.73 -1.60", "W 0.00 3.63 -0.03", "S 1.54 2.66 1.52", "S 1.60 2.73 -1.60", "W 3.16 3.65 0.00", "W -1.58 -4.56 0.00", "W -3.14 -1.81 -0.03", "S -1.54 -2.66 1.52", "S -1.56 -2.75 -1.60", "W 1.58 -4.56 0.00", "W 0.00 -1.75 -0.08", "S 1.54 -2.66 1.52", "S 1.56 -2.75 -1.60", "W -4.74 0.92 0.00", "S -3.08 0.00 1.52", "S -3.16 0.02 -1.60"], "landing_from_above": ["Cl -0.16 -0.09 1.81", "W 3.16 -1.82 -0.01", "W 1.66 0.96 -0.11", "S 3.16 0.02 1.53", "S 3.21 -0.01 -1.62", "W -1.61 0.91 0.05", "S -0.01 -0.01 -1.49", "W -3.18 3.66 0.02", "S -1.58 2.76 1.58", "S -1.60 2.72 -1.54", "W 0.00 3.65 -0.01", "S 1.60 2.73 1.53", "S 1.59 2.79 -1.62", "W 3.18 3.68 -0.03", "W -1.59 -4.59 0.02", "W -3.17 -1.83 0.02", "S -1.61 -2.78 1.59", "S -1.57 -2.74 -1.53", "W 1.58 -4.58 0.02", "W -0.01 -1.85 0.05", "S 1.60 -2.75 1.58", "S 1.55 -2.74 -1.54", "W -4.77 0.92 0.02", "S -3.21 0.00 1.59", "S -3.16 0.01 -1.53"], "landing_from_below": ["Cl -0.01 0.00 -4.07", "W 3.14 -1.81 -0.03", "W 1.54 0.89 -0.08", "S 3.09 0.00 1.53", "S 3.17 0.02 -1.60", "W -1.54 0.89 -0.08", "S 0.00 0.00 -1.60", "W -3.17 3.65 0.01", "S -1.54 2.67 1.53", "S -1.60 2.74 -1.60", "W 0.00 3.63 -0.03", "S 1.55 2.67 1.53", "S 1.60 2.74 -1.60", "W 3.17 3.65 0.00", "W -1.58 -4.57 0.00", "W -3.14 -1.81 -0.03", "S -1.54 -2.68 1.53", "S -1.57 -2.76 -1.60", "W 1.58 -4.57 0.00", "W 0.00 -1.78 -0.08", "S 1.54 -2.68 1.53", "S 1.57 -2.76 -1.60", "W -4.75 0.92 0.01", "S -3.09 0.00 1.53", "S -3.17 0.02 -1.60"], "top_of_the_path": ["Cl -0.63 0.36 -1.69", "W 3.31 -1.91 -0.19", "W 1.73 0.62 -0.55", "S 3.07 -0.07 1.30", "S 3.56 -0.07 -1.79", "W -1.95 1.12 0.08", "S 1.20 -0.69 -2.70", "W -3.25 3.76 0.15", "S -1.62 2.83 1.67", "S -1.80 2.91 -1.52", "W -0.13 3.65 -0.03", "S 1.43 2.36 1.25", "S 1.50 2.74 -1.73", "W 3.09 3.59 -0.06", "W -1.56 -4.47 -0.06", "W -3.23 -1.71 -0.03", "S -1.32 -2.42 1.25", "S -1.63 -2.67 -1.73", "W 1.62 -4.63 -0.03", "W 0.32 -1.81 -0.56", "S 1.59 -2.62 1.29", "S 1.84 -3.05 -1.79", "W -4.88 0.94 0.15", "S -3.26 -0.01 1.67", "S -3.42 0.10 -1.52"]}, "run_times": ["r²SCAN+rVV10 relaxations of the perfect sheet's unit in VASP, at eight lattice constants (3 atoms): 508 s on 32 vCPUs (AMD EPYC).", "r²SCAN+rVV10 relaxation in VASP, with any trials of other spin states, 11 runs (80 to 81 atoms): 297 to 8,244 s each on 32 vCPUs (AMD EPYC, Intel Xeon).", "a search for resting places and paths, by the learned potential PET-MAD-S 1.6 (81 atoms): 1,466 s on 8 vCPUs (AMD EPYC).", "r²SCAN+rVV10 relaxation of one image across its path, in VASP, 70 runs (81 atoms): 1,161 to 10,998 s each on 16 vCPUs (AMD EPYC, Intel Xeon).", "r²SCAN+rVV10 search for a saddle in VASP, which didn't settle, 2 runs (81 atoms): 5,796 to 10,009 s each on 32 vCPUs (AMD EPYC).", "r²SCAN+rVV10 search for a saddle in VASP, with the guest's vibrations and any trials of other spin states there, 6 runs (81 atoms): 3,184 to 5,780 s each on 32 vCPUs (AMD EPYC, Intel Xeon).", "single points in VASP, with any trials of other spin states, by r²SCAN+rVV10, rev-vdW-DF2, RPBE+D3(0), 4 runs (80 to 81 atoms): 2,289 to 14,218 s each on 16 vCPUs (AMD EPYC, Intel Xeon).", "single points in VASP, with any trials of other spin states, by r²SCAN+rVV10, HSE06+D3(BJ), 4 runs (80 to 81 atoms): 2,567 to 5,101 s each on 32 vCPUs (AMD EPYC, Intel Xeon).", "single points in VASP, with any trials of other spin states, by r²SCAN+rVV10 (80 atoms): 2,861 s on 16 vCPUs (AMD EPYC).", "the guest's vibrations by finite differences, in r²SCAN+rVV10, in VASP (81 atoms): 2,642 s on 16 vCPUs (Intel Xeon).", "single points in VASP, with any trials of other spin states, by r²SCAN+rVV10, rev-vdW-DF2, RPBE+D3(0), 2 runs (1 to 2 atoms): 304 to 920 s each on 8 vCPUs (AMD EPYC).", "single points in VASP, with any trials of other spin states, by r²SCAN+rVV10, HSE06+D3(BJ), 2 runs (1 to 2 atoms): 322 to 551 s each on 8 vCPUs (AMD EPYC, Intel Xeon).", "single points in VASP, with any trials of other spin states, by r²SCAN+rVV10 (1 atoms): 139 s on 8 vCPUs (AMD EPYC).", "r²SCAN+rVV10 relaxation in VASP, with any trials of other spin states (2 atoms): 203 s on 8 vCPUs (Intel Xeon)."]}